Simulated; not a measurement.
{"material": "amorphous SiO₂/largely crystalline HfO₂ with an oxide layer of 75% Lu and 25% La", "family": "dipole layers between amorphous silica and largely crystalline hafnia", "design": {"dopant": "La", "codopant": "Lu", "share": 75}, "added_cations_1e14_per_cm2": {"La": 1.81, "Lu": 5.44}, "method": "Learned potentials made this structure. NEP89 quenched the two films, and PET-MAD relaxed them, and then, with every mass set to 25 u, melted the middle of the stack at 5000 K, held it at 3200 K for 4.5 ps, cooled it to 1400 K in 9 ps and then to 100 K, and relaxed it. r²SCAN at 500 eV (PAW, Γ point, dipole correction) then relaxed it for up to 12 steps, towards 0.12 eV/Å. Atoms tagged 0 stayed where the potentials put them, and those tagged 2 moved as one body. The undoped stacks' and crystalline oxides' values were calculated beforehand in the DFT code, with the same PAW files. A threshold shift is the vacuum step of a blank, which is the same stack with a layer of HfO₂, less this stack's.", "check_against_measurements": "This method missed its check: for six elements, differences between mean shifts were 0.32 V off, where 0.25 was allowed and predicting no change gives 0.44. That supports a large change's direction, and not its size. The other quantities are unchecked. No measured shift was compared for Lu.", "limits": "There is no silicon channel, gate metal or fixed charge, and the layer was put at the interface by hand. The potentials have no explicit long-range electrostatics. PET-MAD's energies favour large dipoles more than r²SCAN's do, so it probably exaggerates differences between layers. The slab's free faces can set its gap. The melt's height is fixed by an assumed volume for each oxide, which the added thickness mostly repeats.", "note": "This is one small glass. Its step scatters from glass to glass by 0.6 to 1.2 V, depending on the layer, so only the mean of many is a prediction. A state's shares are as the DFT code divides it among the atoms, and another division would give other shares.", "zero_of_the_shifts": "The blank only adds HfO₂ to HfO₂, which should shift nothing, yet its vacuum step lies 0.26 ± 0.05 V from that of the stack with no layer, for an unknown cause. So the zero of these shifts is unsure by about that much, and those from the blank were mostly more negative than the measured ones.", "threshold_shift_of_all_cells_V": {"mean": -0.294, "standard_error": 0.073, "cells": 128, "mean_from_the_stack_with_no_layer": -0.029}, "r2SCAN": {"vacuum_step_hafnia_less_silica_eV": -0.686, "slab_gap_eV": 4.339, "highest_filled_state_shares": {"Si": 0.0, "O": 0.86, "Hf": 0.02, "Lu": 0.12, "La": 0.0}, "lowest_empty_state_shares": {"Si": 0.06, "O": 0.52, "Hf": 0.24, "Lu": 0.06, "La": 0.12}, "threshold_shift_V": -1.092, "largest_force_left_eV_per_angstrom": 0.373, "dopants": {"La": {"effective_coordination_number": 5.51, "oxygen_bond_angstrom": 2.432, "share_of_its_oxygens_on_Si": 0.27, "share_of_its_oxygens_on_Hf": 0.73}, "Lu": {"effective_coordination_number": 5.17, "oxygen_bond_angstrom": 2.206, "share_of_its_oxygens_on_Si": 0.42, "share_of_its_oxygens_on_Hf": 0.65}}, "Si_O_Si_bridges": 42, "oxygens_on_one_Si": 12, "O_O_bonds": 0}, "structure_from_the_learned_potentials": {"cell_angstrom": [10.5, 10.5, 29.0], "elements": "Si O O Si O O O O O O O O O O Si O O O O Si O Si O Si O O O Si O O Si O Si Si O O O O O Si O O Si Si Si Si Si O O O O O O Si Si O O O Si Si Si Si O O O O O O Si Si O O O O O Hf O O Hf Hf O O O Hf Hf O Hf O Hf O O Hf O O O O O O O O O O Hf Hf O Hf O Hf Hf Hf O O Hf O O O O O O O O Hf O O O O O O Hf O O Hf O Hf Hf O Hf O Hf Hf Hf O O O Lu O O O O La Lu O O La Lu O Lu O O O O O Lu Lu", "tags": "01100000110010110111111101010010011001101110101111100110110000110000011012222112121222122211122222122121112111112111221112112121122211112221212211111111111111111111", "positions_angstrom": [[5.218, 5.362, 7.85], [3.528, 4.05, 16.241], [8.97, 3.329, 9.125], [4.324, 3.213, 5.961], [1.137, 1.319, 5.777], [6.629, 0.207, 5.979], [0.399, 10.289, 7.931], [4.559, 6.758, 7.291], [4.684, 3.736, 11.834], [2.179, 1.634, 13.406], [2.836, 3.386, 5.319], [2.194, 7.564, 6.507], [0.807, 8.43, 9.949], [7.838, 1.337, 8.097], [1.741, 3.485, 9.185], [8.808, 5.626, 10.155], [4.456, 1.588, 6.09], [8.912, 9.248, 9.44], [5.511, 8.19, 9.758], [10.372, 2.8, 14.585], [5.609, 5.532, 9.397], [4.678, 9.553, 9.257], [5.944, 1.554, 12.332], [8.055, 5.475, 11.64], [0.028, 6.51, 5.358], [9.889, 9.725, 11.785], [10.154, 7.907, 7.512], [0.81, 8.834, 11.529], [5.563, 3.87, 5.085], [4.366, 4.037, 7.384], [2.025, 0.855, 14.853], [4.326, 9.26, 6.138], [7.028, 4.199, 5.787], [9.584, 4.805, 8.977], [1.923, 9.903, 11.912], [3.38, 8.829, 8.503], [7.637, 2.713, 5.995], [4.13, 6.314, 11.267], [6.525, 2.542, 10.012], [1.472, 2.885, 6.055], [3.118, 4.257, 9.702], [7.146, 9.854, 11.453], [5.67, 10.464, 11.925], [0.607, 7.782, 6.189], [3.518, 4.752, 11.184], [0.201, 0.11, 6.31], [8.594, 10.064, 10.805], [6.807, 6.569, 11.497], [3.23, 1.632, 15.598], [9.126, 5.71, 12.814], [3.32, 7.22, 16.513], [1.792, 2.91, 7.647], [9.182, 0.542, 5.998], [5.549, 6.74, 10.491], [7.996, 2.128, 9.455], [9.522, 5.233, 7.408], [8.793, 1.171, 10.539], [1.402, 2.288, 10.176], [10.381, 8.952, 8.744], [7.81, 1.194, 6.495], [5.103, 0.162, 6.531], [3.623, 8.076, 7.077], [0.661, 4.71, 9.315], [9.322, 3.224, 15.742], [5.194, 0.178, 8.139], [0.514, 9.245, 5.474], [6.644, 5.122, 7.082], [0.252, 3.848, 5.582], [9.777, 5.136, 5.821], [6.132, 2.975, 11.539], [0.756, 0.344, 17.582], [8.309, 4.967, 5.099], [0.336, 1.874, 19.51], [5.409, 8.503, 22.09], [5.41, 5.784, 21.906], [1.912, 7.039, 23.488], [1.911, 5.785, 21.906], [5.013, 9.569, 13.071], [8.9, 5.652, 19.733], [5.407, 1.783, 23.479], [7.244, 10.0, 20.25], [3.657, 0.49, 23.844], [3.604, 9.926, 20.303], [7.158, 9.621, 22.376], [0.159, 4.376, 22.394], [1.906, 3.258, 22.097], [3.942, 8.432, 18.03], [7.155, 2.93, 23.914], [8.906, 1.783, 23.482], [8.908, 3.262, 22.101], [6.009, 2.514, 16.718], [4.174, 2.158, 17.326], [8.514, 1.877, 18.406], [7.158, 8.185, 23.91], [1.902, 0.535, 21.893], [8.912, 5.79, 21.912], [8.905, 0.536, 21.893], [1.91, 8.505, 22.09], [5.619, 7.062, 17.886], [0.156, 2.93, 23.915], [5.407, 0.532, 21.892], [1.101, 3.914, 14.673], [3.658, 4.373, 22.386], [1.915, 0.34, 19.302], [0.512, 1.453, 15.355], [5.328, 5.845, 19.74], [3.66, 8.187, 23.909], [1.837, 3.893, 19.42], [6.955, 3.264, 18.315], [10.317, 2.115, 17.424], [7.118, 4.39, 20.224], [3.603, 4.581, 20.293], [5.409, 7.037, 23.489], [1.998, 9.76, 14.943], [0.261, 6.307, 15.583], [2.847, 2.22, 18.97], [7.155, 0.489, 23.849], [3.662, 5.742, 23.861], [3.883, 7.3, 19.729], [7.26, 6.948, 19.855], [6.687, 5.421, 15.25], [3.659, 9.622, 22.372], [8.447, 4.715, 17.963], [1.032, 3.669, 17.466], [7.16, 5.742, 23.866], [5.334, 4.551, 18.203], [8.91, 8.508, 22.098], [0.242, 9.818, 20.276], [9.134, 0.423, 19.776], [5.409, 3.257, 22.094], [0.167, 5.743, 23.869], [1.905, 1.783, 23.481], [10.001, 2.509, 13.08], [5.363, 0.214, 19.739], [7.365, 8.262, 18.353], [10.12, 7.118, 19.165], [0.16, 9.624, 22.374], [0.154, 0.488, 23.849], [8.912, 7.04, 23.494], [1.912, 5.398, 16.362], [7.158, 4.376, 22.391], [1.998, 5.703, 18.409], [3.656, 2.931, 23.91], [0.163, 8.186, 23.908], [1.672, 7.138, 20.007], [2.289, 4.55, 12.206], [8.86, 9.656, 18.244], [5.564, 2.027, 19.186], [4.656, 10.428, 10.615], [0.062, 8.519, 17.126], [8.584, 5.489, 15.925], [1.959, 8.722, 18.557], [1.096, 7.576, 12.484], [3.191, 8.317, 13.63], [5.054, 5.659, 16.373], [2.808, 5.818, 14.428], [0.717, 5.683, 13.326], [7.31, 4.021, 11.922], [0.13, 4.599, 20.291], [5.791, 9.49, 18.172], [8.378, 7.45, 16.858], [3.708, 0.172, 17.921], [3.165, 3.55, 14.072], [0.759, 1.328, 11.821]]}, "structure_after_r2SCAN": {"cell_angstrom": [10.5, 10.5, 29.0], "elements": "Si O O Si O O O O O O O O O O Si O O O O Si O Si O Si O O O Si O O Si O Si Si O O O O O Si O O Si Si Si Si Si O O O O O O Si Si O O O Si Si Si Si O O O O O O Si Si O O O O O Hf O O Hf Hf O O O Hf Hf O Hf O Hf O O Hf O O O O O O O O O O Hf Hf O Hf O Hf Hf Hf O O Hf O O O O O O O O Hf O O O O O O Hf O O Hf O Hf Hf O Hf O Hf Hf Hf O O O Lu O O O O La Lu O O La Lu O Lu O O O O O Lu Lu", "tags": "01100000110010110111111101010010011001101110101111100110110000110000011012222112121222122211122222122121112111112111221112112121122211112221212211111111111111111111", "positions_angstrom": [[5.218, 5.362, 7.85], [3.551, 4.292, 16.008], [9.095, 3.322, 9.102], [4.324, 3.213, 5.961], [1.137, 1.319, 5.777], [6.629, 0.207, 5.979], [0.399, 10.289, 7.931], [4.559, 6.758, 7.291], [4.705, 3.867, 11.685], [2.126, 1.86, 13.174], [2.836, 3.386, 5.319], [2.194, 7.564, 6.507], [0.793, 8.409, 9.936], [7.838, 1.337, 8.097], [1.841, 3.631, 9.119], [8.887, 5.629, 10.179], [4.456, 1.588, 6.09], [8.907, 9.27, 9.414], [5.598, 8.263, 9.66], [10.321, 3.124, 14.275], [5.69, 5.578, 9.372], [4.675, 9.578, 9.247], [5.946, 1.687, 12.248], [8.072, 5.568, 11.632], [0.028, 6.51, 5.358], [9.857, 9.722, 11.775], [10.154, 7.907, 7.512], [0.85, 8.991, 11.466], [5.563, 3.87, 5.085], [4.366, 4.037, 7.384], [1.927, 1.129, 14.634], [4.326, 9.26, 6.138], [7.028, 4.199, 5.787], [9.637, 4.828, 8.972], [1.88, 10.167, 11.64], [3.38, 8.829, 8.503], [7.637, 2.713, 5.995], [4.214, 6.47, 11.182], [6.615, 2.655, 9.957], [1.472, 2.885, 6.055], [3.184, 4.509, 9.549], [7.145, 9.967, 11.402], [5.683, 10.585, 11.893], [0.607, 7.782, 6.189], [3.581, 4.939, 11.054], [0.201, 0.11, 6.31], [8.604, 10.09, 10.78], [6.892, 6.698, 11.413], [3.154, 1.905, 15.35], [9.083, 5.88, 12.856], [3.628, 8.016, 15.924], [1.792, 2.91, 7.647], [9.182, 0.542, 5.998], [5.634, 6.835, 10.414], [8.067, 2.164, 9.424], [9.522, 5.233, 7.408], [8.872, 1.198, 10.497], [1.633, 2.462, 10.154], [10.381, 8.952, 8.744], [7.81, 1.194, 6.495], [5.103, 0.162, 6.531], [3.623, 8.076, 7.077], [0.72, 4.813, 9.258], [9.29, 3.627, 15.405], [5.194, 0.178, 8.139], [0.514, 9.245, 5.474], [6.644, 5.122, 7.082], [0.252, 3.848, 5.582], [9.777, 5.136, 5.821], [6.16, 3.095, 11.462], [0.873, 0.769, 17.215], [8.309, 4.967, 5.099], [0.362, 2.23, 19.148], [5.507, 8.97, 21.682], [5.508, 6.251, 21.498], [2.01, 7.505, 23.08], [2.01, 6.252, 21.498], [5.089, 9.766, 13.107], [8.994, 6.059, 19.289], [5.505, 2.25, 23.071], [7.33, 10.461, 19.878], [3.755, 0.957, 23.436], [3.715, 10.343, 19.903], [7.256, 10.088, 21.968], [0.258, 4.843, 21.986], [2.005, 3.725, 21.689], [4.088, 8.93, 17.638], [7.254, 3.397, 23.506], [9.004, 2.25, 23.074], [9.007, 3.728, 21.693], [6.063, 2.895, 16.297], [4.255, 2.531, 17.0], [8.531, 2.277, 18.066], [7.256, 8.652, 23.502], [2.001, 1.002, 21.485], [9.011, 6.256, 21.504], [9.004, 1.003, 21.485], [2.009, 8.972, 21.682], [5.693, 7.479, 17.464], [0.255, 3.397, 23.507], [5.505, 0.999, 21.484], [1.133, 4.142, 14.428], [3.757, 4.84, 21.978], [1.987, 0.73, 18.946], [0.392, 1.754, 15.041], [5.444, 6.295, 19.313], [3.759, 8.654, 23.501], [1.969, 4.303, 19.107], [7.017, 3.706, 17.858], [10.32, 2.472, 17.104], [7.214, 4.836, 19.802], [3.713, 5.02, 19.892], [5.508, 7.504, 23.081], [1.804, 10.043, 14.726], [0.336, 6.611, 15.22], [2.904, 2.616, 18.642], [7.254, 0.955, 23.441], [3.76, 6.208, 23.453], [3.976, 7.714, 19.314], [7.396, 7.39, 19.376], [6.584, 5.831, 14.852], [3.758, 10.088, 21.964], [8.484, 5.18, 17.502], [1.036, 4.007, 17.195], [7.258, 6.209, 23.458], [5.415, 4.993, 17.782], [9.008, 8.975, 21.69], [0.335, 10.195, 19.875], [9.195, 0.79, 19.384], [5.508, 3.724, 21.686], [0.265, 6.209, 23.461], [2.004, 2.25, 23.073], [9.995, 2.898, 12.753], [5.474, 0.66, 19.352], [7.466, 8.636, 17.818], [10.225, 7.488, 18.652], [0.259, 10.09, 21.966], [0.252, 0.955, 23.441], [9.01, 7.507, 23.086], [1.812, 5.519, 16.064], [7.257, 4.842, 21.983], [2.16, 6.092, 17.972], [3.755, 3.398, 23.502], [0.262, 8.653, 23.5], [1.771, 7.571, 19.57], [2.34, 4.772, 12.045], [8.95, 10.041, 17.823], [5.632, 2.473, 18.779], [4.657, 10.45, 10.604], [0.176, 8.945, 16.653], [8.544, 5.93, 15.386], [2.07, 9.141, 18.132], [1.214, 7.804, 12.468], [3.29, 8.505, 13.708], [4.951, 6.102, 15.946], [2.952, 6.012, 14.32], [0.75, 5.888, 13.094], [7.315, 4.136, 11.912], [0.235, 5.037, 19.879], [5.94, 9.935, 17.781], [8.448, 7.903, 16.27], [3.834, 0.581, 17.576], [3.217, 3.706, 13.856], [0.695, 1.495, 11.624]]}, "run_times": ["melt and quench of 2 cells with the learned potential PET-MAD, 64 runs (164 atoms): 2,063 to 4,478 s each on 4 vCPUs (AMD EPYC, Intel Xeon).", "r²SCAN relaxation, 128 runs (164 atoms): 134 to 1,118 s each on 16 vCPUs (AMD EPYC, Intel Xeon).", "HSE06 single point, 4 runs (164 atoms): 460 to 933 s each on 16 vCPUs (AMD EPYC, Intel Xeon)."]}